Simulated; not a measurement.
{"material": "amorphous SiO₂/largely crystalline HfO₂ with an oxide layer of 50% Dy and 50% Pa", "family": "dipole layers between amorphous silica and largely crystalline hafnia", "design": {"dopant": "Dy", "codopant": "Pa", "share": 50}, "added_cations_1e14_per_cm2": {"Dy": 3.63, "Pa": 3.63}, "method": "Learned potentials made this structure. NEP89 quenched the two films, and PET-MAD relaxed them, and then, with every mass set to 25 u, melted the middle of the stack at 5000 K, held it at 3200 K for 4.5 ps, cooled it to 1400 K in 9 ps and then to 100 K, and relaxed it. r²SCAN in our DFT code at 500 eV (PAW, Γ point, dipole correction) then relaxed it for up to 12 steps, towards 0.12 eV/Å. Atoms tagged 0 stayed where the potentials put them, and those tagged 2 moved as one body. The undoped stacks' and crystalline oxides' values were calculated beforehand in our DFT code, with the same PAW files. A threshold shift is the vacuum step of a blank, which is the same stack with a layer of HfO₂, less this stack's. The learned potential is poor for open 4f shells, so it melted Y in place of Dy, and only the DFT relaxation tells the two apart. There Dy is trivalent, with its 4f electrons held in the core, so their levels are left out of the gap.", "check_against_measurements": "This method missed its check: for six elements, differences between mean shifts were 0.32 V off, where 0.25 was allowed and predicting no change gives 0.44. That supports a large change's direction, and not its size. The other quantities are unchecked. Measured with Dy alone, in other stacks: about −0.25 V from a 1 nm cap, of which an unknown share reached the interface (Van Elshocht et al., Journal of Vacuum Science and Technology B 27, 209, 2009). No measured shift was compared for Pa.", "limits": "There is no silicon channel, gate metal or fixed charge, and the layer was put at the interface by hand. The potentials have no explicit long-range electrostatics. PET-MAD's energies favour large dipoles more than r²SCAN's do, so it probably exaggerates differences between layers. The slab's free faces can set its gap. The melt's height is fixed by an assumed volume for each oxide, which the added thickness mostly repeats.", "note": "This is one small glass. Its step scatters from glass to glass by 0.6 to 1.2 V, depending on the layer, so only the mean of many is a prediction. A state's shares are as our DFT code divides it among the atoms, and another division would give other shares.", "caution": "Some of these results are doubtful; see the notes after them.", "zero_of_the_shifts": "The blank only adds HfO₂ to HfO₂, which should shift nothing, yet its vacuum step lies 0.26 ± 0.05 V from that of the stack with no layer, for an unknown cause. So the zero of these shifts is unsure by about that much, and those from the blank were mostly more negative than the measured ones. This layer's mean shift is negative from the blank and positive from the stack with no layer, so the calculation doesn't show which way it moves a threshold.", "threshold_shift_of_all_cells_V": {"mean": -0.192, "standard_error": 0.068, "cells": 128, "mean_from_the_stack_with_no_layer": 0.073}, "r2SCAN": {"vacuum_step_hafnia_less_silica_eV": -1.42, "slab_gap_eV": 3.112, "highest_filled_state_shares": {"O": 0.94, "Si": 0.02, "Hf": 0.0, "Dy": 0.03, "Pa": 0.01}, "lowest_empty_state_shares": {"O": 0.13, "Si": 0.0, "Hf": 0.02, "Dy": 0.0, "Pa": 0.84}, "threshold_shift_V": 0.686, "largest_force_left_eV_per_angstrom": 0.792, "dopants": {"Dy": {"effective_coordination_number": 5.15, "oxygen_bond_angstrom": 2.233, "share_of_its_oxygens_on_Si": 0.42, "share_of_its_oxygens_on_Hf": 0.32}, "Pa": {"effective_coordination_number": 4.93, "oxygen_bond_angstrom": 2.145, "share_of_its_oxygens_on_Si": 0.18, "share_of_its_oxygens_on_Hf": 0.64}}, "Si_O_Si_bridges": 43, "oxygens_on_one_Si": 10, "O_O_bonds": 0}, "structure_from_the_learned_potentials": {"cell_angstrom": [10.5, 10.5, 30.0], "elements": "O O Si O O O O O O O Si O O O Si Si O O Si Si O O Si Si O O Si O Si Si O Si Si Si Si Si O Si Si O Si O Si O O O O O Si O O O O O O Si O O O O O O O Si O O Si O O O O O O Hf Hf Hf O O O Hf O O O O O Hf O O O Hf Hf Hf O O O Hf O O O O O Hf O O O O O O O Hf O O O O Hf O Hf O O Hf Hf O O O Hf O O O O O Hf O Hf Hf Hf Hf O Hf O O O Hf O Hf Dy O O O Pa Pa Dy O Pa O O Dy O O Dy O O Pa O O O O O O", "tags": "101000101101001011110110100000111000111111111010111100001000001000010111221122212111221111121222212112122121221211111212211122222221111211122221111111111111111111111111", "positions_angstrom": [[8.824, 9.115, 10.234], [10.096, 2.97, 6.329], [1.309, 9.707, 12.9], [10.276, 7.886, 8.452], [8.275, 9.634, 7.809], [0.673, 5.413, 7.571], [8.18, 3.704, 10.709], [6.567, 9.819, 5.664], [1.158, 6.312, 10.006], [9.766, 3.589, 13.448], [7.968, 6.648, 6.678], [4.214, 1.874, 14.021], [10.433, 0.871, 7.874], [6.603, 4.826, 8.67], [4.772, 8.694, 14.104], [10.237, 1.318, 6.319], [2.436, 0.35, 12.852], [0.292, 3.164, 11.106], [5.58, 1.216, 14.674], [2.153, 5.465, 10.952], [8.426, 7.992, 5.822], [3.552, 2.194, 11.449], [3.03, 1.839, 12.935], [3.906, 7.888, 8.228], [3.427, 6.444, 11.354], [9.047, 0.356, 5.694], [1.273, 0.52, 8.704], [5.052, 3.951, 6.848], [8.095, 9.594, 6.196], [8.754, 8.41, 8.761], [1.782, 2.774, 13.412], [3.456, 8.096, 11.337], [3.158, 2.692, 9.971], [2.573, 0.771, 6.165], [4.541, 2.48, 7.299], [5.128, 10.182, 6.329], [3.357, 7.452, 17.072], [0.616, 3.67, 12.65], [9.868, 10.292, 10.682], [5.52, 7.353, 14.633], [6.893, 4.796, 10.298], [4.667, 8.421, 12.422], [5.93, 2.916, 17.258], [2.775, 4.258, 10.074], [1.975, 5.746, 18.788], [2.347, 10.496, 7.6], [5.865, 4.122, 11.371], [4.578, 6.407, 8.079], [9.506, 2.908, 10.173], [1.396, 5.073, 12.313], [3.281, 8.655, 14.657], [9.248, 1.282, 10.342], [7.896, 7.128, 8.247], [5.435, 1.147, 7.011], [3.135, 2.264, 6.503], [9.962, 4.317, 7.291], [5.477, 10.083, 14.511], [4.354, 2.448, 8.906], [2.32, 7.533, 7.989], [6.473, 6.124, 6.321], [8.878, 5.3, 6.568], [1.109, 0.936, 5.484], [3.909, 8.471, 9.801], [0.96, 6.769, 8.464], [9.624, 3.639, 8.738], [4.681, 8.892, 7.214], [5.628, 5.337, 7.472], [1.898, 1.847, 9.38], [3.78, 10.468, 5.405], [0.775, 10.052, 9.869], [0.573, 8.017, 16.55], [2.03, 8.571, 11.941], [5.7, 5.69, 22.584], [6.954, 2.188, 24.166], [8.693, 4.01, 19.085], [5.834, 2.26, 20.499], [8.423, 5.692, 22.771], [5.7, 2.189, 22.584], [5.662, 0.439, 24.54], [3.3, 7.421, 19.192], [5.661, 7.445, 24.54], [9.798, 9.106, 18.955], [10.429, 0.333, 16.774], [1.84, 7.436, 20.688], [0.408, 3.941, 24.532], [9.539, 7.44, 23.059], [7.025, 0.656, 20.283], [9.855, 5.795, 18.977], [5.756, 4.397, 16.593], [3.163, 0.242, 19.066], [2.263, 9.027, 16.308], [6.956, 9.187, 24.166], [7.121, 3.806, 20.515], [3.175, 2.191, 22.78], [5.703, 9.185, 22.582], [9.537, 3.94, 23.058], [0.408, 0.44, 24.533], [7.018, 7.393, 20.703], [8.424, 9.189, 22.772], [4.513, 3.917, 20.903], [4.512, 0.562, 20.805], [4.287, 7.443, 23.07], [9.782, 7.434, 20.927], [8.104, 7.438, 24.589], [2.849, 3.94, 24.592], [4.548, 7.439, 20.901], [5.661, 3.943, 24.541], [1.808, 3.954, 20.619], [8.102, 3.94, 24.584], [1.699, 9.189, 24.166], [9.79, 3.964, 20.864], [0.407, 7.44, 24.533], [10.359, 3.818, 17.356], [7.232, 9.078, 18.915], [5.97, 5.646, 20.418], [4.528, 5.684, 18.97], [0.697, 2.116, 20.515], [0.45, 5.684, 22.576], [8.589, 7.486, 17.139], [1.701, 5.688, 24.164], [6.956, 5.69, 24.165], [7.843, 10.432, 16.758], [1.818, 0.348, 20.609], [2.89, 3.859, 17.035], [9.538, 0.441, 23.06], [3.172, 9.193, 22.78], [2.848, 0.441, 24.595], [3.173, 5.692, 22.778], [0.447, 2.188, 22.578], [8.104, 0.439, 24.587], [4.288, 0.441, 23.071], [9.825, 0.398, 20.94], [8.456, 7.435, 19.191], [0.621, 9.152, 20.468], [5.915, 9.188, 20.438], [4.289, 3.943, 23.069], [5.553, 1.72, 16.238], [3.208, 4.042, 19.103], [2.792, 0.368, 17.012], [0.449, 9.186, 22.578], [8.42, 2.189, 22.772], [1.701, 2.19, 24.164], [2.847, 7.44, 24.593], [0.717, 5.717, 20.503], [7.39, 6.38, 15.588], [2.155, 2.146, 18.926], [4.927, 2.651, 18.615], [4.117, 4.966, 13.933], [9.356, 9.33, 15.658], [8.532, 0.375, 18.634], [5.606, 6.05, 12.526], [7.415, 2.708, 17.974], [3.808, 5.473, 15.762], [1.816, 5.757, 15.306], [7.373, 5.634, 18.862], [7.652, 3.419, 12.989], [4.519, 9.18, 19.0], [9.331, 5.496, 15.478], [1.278, 2.174, 16.882], [6.919, 1.697, 13.978], [8.316, 8.183, 14.521], [0.247, 5.844, 16.772], [0.89, 9.457, 14.447], [1.994, 9.091, 18.769], [7.008, 5.177, 13.863], [7.09, 6.266, 10.887], [9.812, 2.12, 19.039], [10.354, 10.128, 12.223]]}, "structure_after_r2SCAN": {"cell_angstrom": [10.5, 10.5, 30.0], "elements": "O O Si O O O O O O O Si O O O Si Si O O Si Si O O Si Si O O Si O Si Si O Si Si Si Si Si O Si Si O Si O Si O O O O O Si O O O O O O Si O O O O O O O Si O O Si O O O O O O Hf Hf Hf O O O Hf O O O O O Hf O O O Hf Hf Hf O O O Hf O O O O O Hf O O O O O O O Hf O O O O Hf O Hf O O Hf Hf O O O Hf O O O O O Hf O Hf Hf Hf Hf O Hf O O O Hf O Hf Dy O O O Pa Pa Dy O Pa O O Dy O O Dy O O Pa O O O O O O", "tags": "101000101101001011110110100000111000111111111010111100001000001000010111221122212111221111121222212112122121221211111212211122222221111211122221111111111111111111111111", "positions_angstrom": [[8.76, 9.1, 10.225], [10.096, 2.97, 6.329], [1.175, 9.694, 12.771], [10.276, 7.886, 8.452], [8.275, 9.634, 7.809], [0.673, 5.413, 7.571], [8.139, 3.722, 10.682], [6.567, 9.819, 5.664], [1.098, 6.312, 10.005], [9.728, 3.643, 13.508], [7.968, 6.648, 6.678], [4.086, 1.687, 13.924], [10.433, 0.871, 7.874], [6.603, 4.826, 8.67], [4.642, 8.767, 14.04], [10.237, 1.318, 6.319], [2.244, 0.366, 12.597], [0.188, 3.069, 11.144], [5.492, 1.152, 14.549], [2.101, 5.445, 10.914], [8.426, 7.992, 5.822], [3.504, 2.264, 11.435], [2.911, 1.796, 12.856], [3.906, 7.888, 8.228], [3.361, 6.441, 11.305], [9.047, 0.356, 5.694], [1.273, 0.52, 8.704], [5.052, 3.951, 6.848], [8.095, 9.594, 6.196], [8.754, 8.41, 8.761], [1.692, 2.728, 13.408], [3.352, 8.093, 11.293], [3.14, 2.709, 9.943], [2.573, 0.771, 6.165], [4.541, 2.48, 7.299], [5.128, 10.182, 6.329], [2.959, 7.564, 16.821], [0.549, 3.64, 12.646], [9.777, 10.309, 10.62], [5.223, 7.333, 14.594], [6.867, 4.805, 10.283], [4.536, 8.44, 12.384], [5.572, 2.862, 17.067], [2.721, 4.269, 9.999], [1.665, 5.952, 18.596], [2.347, 10.496, 7.6], [5.81, 4.138, 11.324], [4.578, 6.407, 8.079], [9.438, 2.89, 10.147], [1.338, 5.012, 12.252], [3.202, 9.042, 14.62], [9.13, 1.275, 10.259], [7.896, 7.128, 8.247], [5.435, 1.147, 7.011], [3.135, 2.264, 6.503], [9.962, 4.317, 7.291], [5.584, 10.031, 14.353], [4.354, 2.448, 8.906], [2.32, 7.533, 7.989], [6.473, 6.124, 6.321], [8.878, 5.3, 6.568], [1.109, 0.936, 5.484], [3.873, 8.486, 9.788], [0.96, 6.769, 8.464], [9.624, 3.639, 8.738], [4.681, 8.892, 7.214], [5.628, 5.337, 7.472], [1.886, 1.847, 9.377], [3.78, 10.468, 5.405], [0.714, 10.068, 9.858], [0.262, 8.072, 16.446], [1.903, 8.523, 11.87], [5.306, 5.895, 22.246], [6.561, 2.393, 23.828], [8.431, 4.234, 18.64], [5.538, 2.46, 20.192], [8.029, 5.897, 22.433], [5.307, 2.394, 22.246], [5.269, 0.644, 24.203], [2.968, 7.63, 18.902], [5.267, 7.65, 24.202], [9.484, 9.309, 18.667], [10.307, 0.325, 16.423], [1.482, 7.662, 20.403], [0.014, 4.146, 24.194], [9.145, 7.645, 22.721], [6.683, 0.835, 20.067], [9.584, 6.049, 18.559], [5.334, 4.301, 16.39], [2.886, 0.493, 18.781], [1.897, 9.253, 16.128], [6.563, 9.392, 23.828], [6.761, 4.043, 20.188], [2.781, 2.396, 22.442], [5.31, 9.39, 22.244], [9.144, 4.145, 22.72], [0.015, 0.645, 24.195], [6.664, 7.55, 20.329], [8.031, 9.394, 22.434], [4.154, 4.103, 20.563], [4.166, 0.75, 20.517], [3.893, 7.648, 22.732], [9.418, 7.613, 20.601], [7.711, 7.644, 24.251], [2.456, 4.146, 24.254], [4.196, 7.646, 20.579], [5.268, 4.148, 24.203], [1.444, 4.168, 20.348], [7.708, 4.145, 24.246], [1.306, 9.394, 23.828], [9.421, 4.148, 20.452], [0.014, 7.645, 24.195], [9.723, 4.066, 16.954], [6.94, 9.329, 18.684], [5.647, 5.814, 20.063], [4.214, 5.858, 18.617], [0.376, 2.323, 20.195], [0.057, 5.889, 22.238], [8.107, 7.924, 16.85], [1.307, 5.893, 23.826], [6.563, 5.895, 23.827], [7.716, 10.718, 16.533], [1.473, 0.559, 20.3], [2.246, 4.24, 16.775], [9.144, 0.646, 22.722], [2.779, 9.398, 22.442], [2.455, 0.646, 24.257], [2.78, 5.897, 22.44], [0.054, 2.393, 22.24], [7.71, 0.644, 24.249], [3.895, 0.646, 22.733], [9.445, 0.647, 20.574], [8.128, 7.638, 18.853], [0.314, 9.355, 20.142], [5.563, 9.395, 20.128], [3.896, 4.148, 22.731], [5.368, 1.582, 16.124], [2.84, 4.239, 18.848], [2.466, 0.622, 16.779], [0.056, 9.391, 22.24], [8.027, 2.394, 22.434], [1.308, 2.395, 23.826], [2.453, 7.646, 24.255], [0.332, 5.952, 20.184], [7.266, 6.519, 15.395], [1.852, 2.376, 18.666], [4.491, 2.645, 18.349], [4.022, 4.959, 13.783], [9.077, 9.338, 15.453], [8.212, 0.571, 18.438], [5.499, 6.057, 12.434], [7.026, 2.754, 17.87], [3.655, 5.643, 15.539], [1.771, 6.049, 14.875], [7.084, 5.809, 18.44], [7.609, 3.456, 12.935], [4.214, 9.393, 18.662], [9.359, 6.064, 15.176], [0.734, 2.282, 16.751], [6.775, 1.787, 13.878], [7.958, 8.288, 14.245], [0.333, 5.888, 16.448], [0.733, 9.411, 14.298], [1.709, 9.309, 18.479], [6.873, 5.172, 13.804], [7.056, 6.27, 10.876], [9.703, 2.263, 18.543], [10.205, 10.144, 12.168]]}, "notes_on_the_results": {"known_limit": "Where our DFT code holds a lanthanide's 4f shell in the core, it uses pslibrary's PAW files with an added f projector. That projector was set by agreement with VASP, so a repeat in VASP isn't wholly independent. "}, "run_times": ["melt and quench of 2 cells with the learned potential PET-MAD, 64 runs (168 atoms): 2,068 to 5,717 s each on 4 vCPUs (AMD EPYC, Intel Xeon).", "r²SCAN relaxation in our DFT code, 128 runs (168 atoms): 324 to 1,745 s each on 16 vCPUs (AMD EPYC, Intel Xeon).", "HSE06 single point in our DFT code, 4 runs (168 atoms): 558 to 1,203 s each on 16 vCPUs (AMD EPYC, Intel Xeon)."]}